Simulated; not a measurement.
{"formula": "Sr3Ga2P4", "space_group": "C2/c", "property": "point defect", "of": {"defect": "Ga vacancy"}, "method": {"name": "HSE06 supercell at one k-point, with the atoms held where r²SCAN left them after a search in PBEsol, and corrected for its size", "program": "VASP 6.6.1, with our DFT code for the band gap and the permittivities, and pydefect 0.10.1 for the correction", "known_error": "This sort of defect wasn't checked systematically, but donors' levels deeper than 0.1 eV were 0.3 eV from measured ones on average, and anion vacancies' 0.5 eV."}, "notes": ["Charges from +3 to −3 were calculated, in a supercell of 54 atoms whose images lie 10.2 Å apart. There, at one mean-value k-point, away from Γ, VASP relaxed 51 defect structures with PBEsol, and then, with r²SCAN, the best at each charge that the defect held. A relaxation stops, often at its first step in the second functional, once it is predicted to gain under 4 meV more in the first or 8 meV in the second, and that gain is counted. One that runs out of steps may have up to 50 meV left. The size correction (after Kumagai and Oba) uses a static permittivity of 14.8 to 18.5 by axis.", "The remaining notes are on the crystal's structure and ground state.", "The gap in r²SCAN is typically 20 to 30% too narrow, by our tests."], "caution": "Some of these results are doubtful; see the notes after them.", "values": {"host_band_gap_eV": 1.77, "stable_charges": [3, 1, -3], "transition_levels": [{"charges": "+3/+1", "above_valence_band_eV": 0.25, "below_conduction_band_eV": 1.52}, {"charges": "+1/-3", "above_valence_band_eV": 0.83, "below_conduction_band_eV": 0.95}]}, "structure": {"cell": {"a": 13.201, "b": 10.219, "c": 6.661, "beta": 90.41}, "sites": [["Sr", "4e", 0, 0.1003, 0.25], ["Sr", "8f", 0.1235, 0.3712, 0.5393], ["Ga", "8f", 0.2037, 0.1205, 0.9174], ["P", "8f", 0.1194, 0.3231, 0.0224], ["P", "8f", 0.1581, 0.0817, 0.5757]], "relaxed_in": "r²SCAN", "starting_structure": "a calculated one from the Materials Project"}, "ground_state": {"method": "r²SCAN", "program": "our DFT code", "energy_above_hull_meV_per_atom": 0, "magnetic_order": "none"}, "notes_on_the_results": {"notes": ["VASP then ran HSE06 on eight of the defect's structures and on the perfect cell, with the atoms held. Those are the states that were stable in r²SCAN or might become so, and the hybrid hasn't tested any other charge. The valence-band top is the perfect cell's highest level, moved by r²SCAN's step from its k-point to the true top, and the gap of 1.8 eV is HSE06's by our DFT code.", "As the Fermi level rises through the gap, the defect's charge goes from +3 to +1, then −3. (+3/+1) lies 0.25 eV above the valence-band top and 1.52 eV below the conduction-band bottom. It takes more than one electron at once (negative U), and there the charge +2 lies 0.33 eV higher. (+1/−3) lies 0.83 eV above the valence-band top and 0.95 eV below the conduction-band bottom. It takes more than one electron at once (negative U), and there the charge 0 lies 0.17 eV higher, −1 lies 0.14 eV higher and −2 lies 0.28 eV higher.", "Counting from the valence-band top, the study from r²SCAN's energies, in the same gap, has (+3/+1) at 0.20 eV; (+1/−3) at 0.78 eV.", "At a charge of −3, its 4 nearest P (at first 2.38 to 2.45 Å away) move by up to 0.4 Å outwards. At a charge of +1, one P atom nearby moves 1.8 Å towards the site, and then has 2 P at 2.22 Å. At a charge of +3, one P atom nearby moves 2.4 Å, into the empty site, and then has 3 P at 2.23 to 2.26 Å.", "At a charge of −1 or above, the vacancy's holes can bond the anions around it in many ways. So further starting structures brought those anions together, or moved one towards the empty site. The most promising new structures, if any, were also relaxed in r²SCAN, and count where it finds them clearly lower. A still lower one isn't ruled out. That near the valence-band top, and at so high a charge, (+3/+1) may not lie in the gap at all, given the error of the correction for the cell's size.", "At a charge of +3 it has in effect become P on Ga's site beside a vacancy of P. No barrier to that change was calculated, so a plain vacancy may persist, with other levels. Only the nearest neighbours are listed, so longer bonds may be left out.", "The remaining notes are on the crystal's structure and ground state.", "Learned potentials relaxed some other structures of this formula and put them higher, and DFT didn't calculate them, so one may still be lower."]}, "run_times": {"this_property": ["Our DFT code, r²SCAN single point (18 atoms, 24 k-points): 11 s on 4 vCPUs (AMD EPYC).", "Our DFT code, HSE06 single point with band energies (18 atoms, 36 k-points, bands at 4 k-points): 2.8 min on 32 vCPUs (AMD EPYC).", "Our DFT code, r²SCAN single point with band energies (18 atoms, 50 k-points, bands at 4 k-points): 15 s on 4 vCPUs (AMD EPYC).", "Our DFT code, r²SCAN DFPT Γ-point phonons, permittivity and Born charges with their ground state (18 atoms, 32 k-points, further k-points of its own for the field's response): 2.4 min on 16 vCPUs (AMD EPYC).", "pydefect, finite-size charge corrections, 66 runs: 1 to 6 s each on 4 vCPUs, summing to 3.0 min.", "Its runs, timed or not, include those on the perfect crystal, and the semilocal search for the defect's structures."]}}